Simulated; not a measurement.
{"formula": "Rb2Hg2UBr6", "space_group": "C2/m", "property": "effective masses", "method": {"name": "r²SCAN+rVV10 without spin–orbit coupling or phonons, as the bare bands' conductivity masses, averaged over each edge's carriers at 300 K", "program": "The DFT code and BoltzTraP2 26.3.1"}, "notes": ["A carrier's mass is the harmonic mean over directions.", "The distance to the next band is the least at one k-point, among the states within 0.1 eV of the edge.", "The moments are held in their order, which a real crystal may have lost at 300 K. Another order, even of nearly the same energy, can halve or double a heavy mass.", "Values are capped at 50 mₑ. A heavier mass is only rough, and the interpolation's noise can make it far too light.", "In reality an actinide's 5f bands are much changed by spin–orbit coupling and by correlation, which are left out, so the figures for any edge that is made of them are only a rough guide.", "The remaining notes are on the crystal's structure and ground state.", "A partly filled 5f shell has several states in r²SCAN, and a calculation can end in one that is up to 0.1 eV per atom above the lowest, with another gap and another ranking of the magnetic orders.", "The ground state's moments on uranium are the spins alone, without the orbital moments that spin–orbit coupling brings. The real moments on uranium, and their order, may be quite different, or they may vanish.", "r²SCAN puts the filled 5f levels of uranium too high and the empty ones too low, so the real gap may be much wider than r²SCAN's, as it was by 1.5 to 2 eV in our tests of three dioxides.", "With spin–orbit coupling a gap in r²SCAN+rVV10 is usually too narrow, so it needn't be nearer the real one than the gap without.", "r²SCAN+rVV10 can choose the wrong magnetic order, or give one to a crystal that really has none."], "caution": "Some of these results are doubtful; see the notes after them.", "values": {"electron_mass_mₑ": 36, "electron_masses_by_direction_mₑ": {"at 11° from [101]": 16, "at 10° from [10−1]": "over 50", "along b": "over 50"}, "electron_density_of_states_mass_mₑ": 10, "effective_density_of_conduction_states_at_300_K_per_cm3": 7.9e+20, "distance_to_the_next_conduction_band_of_its_spin_eV": 0.03, "hole_mass_mₑ": "over 50", "hole_masses_by_direction_mₑ": {"at 11° from a": "over 50", "at 11° from the normal to the ab plane": "over 50", "along b": "over 50"}, "hole_density_of_states_mass_mₑ": 14, "effective_density_of_valence_states_at_300_K_per_cm3": 1.3e+21, "distance_to_the_next_valence_band_of_its_spin_eV": 0.04}, "structure": {"cell": {"a": 7.904, "b": 15.684, "c": 7.746, "beta": 119.18}, "sites": [["Rb", "4g", 0, 0.3222, 0], ["Hg", "4h", 0, 0.189, 0.5], ["U", "2a", 0, 0, 0], ["Br", "4i", 0.2005, 0, 0.7864], ["Br", "8j", 0.2486, 0.127, 0.2416]], "relaxed_in": "r²SCAN+rVV10", "starting_structure": "a calculated one from the Alexandria database"}, "ground_state": {"method": "r²SCAN+rVV10", "program": "dft", "energy_above_hull_meV_per_atom": 123, "magnetic_order": "antiferromagnetic", "kind_of_order_is_decided_in_this_method": false}, "notes_on_the_results": {"notes": ["Electrons: 15.7 mₑ at 11° from [101], 58 at 10° from [10−1] and 440 along b, with a harmonic mean of 36.0. Their density-of-states mass, with all bands and valleys, is 9.99 mₑ. At the edge's own wavevector, the next band of its spin lies 0.11 eV higher. Among the states within 0.1 eV of the edge, that vertical distance falls to about 0.03 eV.", "Holes: 58 mₑ at 11° from a, 170 at 11° from the normal to the ab plane and 1900 along b, with a harmonic mean of 130. Their density-of-states mass, with all bands and valleys, is 14.2 mₑ. At the edge's own wavevector, the next band of its spin lies 0.11 eV lower. Among the states within 0.1 eV of the edge, that vertical distance falls to about 0.04 eV.", "The gap of these bands, 1.05 eV, is well under HSE06's, 2.31, so their edges may be other states than the real ones, or have other shapes.", "The magnetic cell is twice as large as the crystal's primitive cell. That folds the bands, so the next band can be the same one, brought from another wavevector.", "The remaining notes are on the crystal's structure and ground state.", "The crystal's relaxation moved far from the starting structure.", "The crystal's strongest bonds, judged by their lengths, formed layers before its relaxation, and now form a three-dimensional network.", "The magnetic order is undecided, since the lowest states are too close to rank with confidence. The spins lie 7.7 Å or more apart and hardly couple, so they would be paramagnetic at all but the lowest temperatures."], "on_the_method": {"known_error": "We have no test on magnets or on bands as narrow as its electrons' and holes', whose masses depend strongly on the functional, and whose real carriers often hop as small polarons."}}, "run_times": {"this_property": ["r²SCAN+rVV10 single point with band energies, 4 runs (22 atoms, 48 k-points, spin-polarised): from 57 s (bands at 28 k-points) to 3.5 min (bands at 320 k-points) on 16 vCPUs (Intel Xeon), summing to 8.8 min.", "BoltzTraP2, band interpolation and Boltzmann transport (22 atoms, 12 bands, 28 irreducible k-points): 4 s on 4 vCPUs (AMD EPYC).", "Together these used 2.4 vCPU-hours."]}}